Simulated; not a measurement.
{"formula": "AgAsS2", "space_group": "P2_1/c", "property": "electric field gradients and quadrupole couplings", "method": {"name": "r²SCAN+rVV10", "program": "dft", "known_error": "In our tests on 74 crystals, 83 quadrupole couplings of various elements lay typically 10% from the measured ones, and within 25% four times in five, though small ones can be far off."}, "notes": ["The gradients are for atoms at rest. Vzz is the tensor's principal value of largest size. A coupling is the size of eQVzz/h, for the isotope's tabulated quadrupole moment Q (Stone, IAEA, INDC(NDS)-0833, 2021). A site's number counts its element's sites in the structure's order.", "The remaining notes are on the crystal's structure and ground state.", "r²SCAN+rVV10 puts Cu's and Ag's filled d levels too high, so such a compound's gap is typically 0.6 to 1.1 eV too narrow, and can close."], "caution": "The crystal's structure or ground state is in some doubt; see the notes after the results.", "structure": {"cell": {"a": 5.824, "b": 5.658, "c": 11.373, "beta": 84.67}, "sites": [["Ag", "2a", 0, 0, 0], ["Ag", "2c", 0, 0, 0.5], ["As", "4e", 0.4372, 0.2297, 0.154], ["S", "4e", 0.0521, 0.2438, 0.1647], ["S", "4e", 0.4785, 0.134, 0.3453]], "relaxed_in": "r²SCAN+rVV10", "starting_structure": "a calculated one from the Alexandria database"}, "values": {"sites": {"Ag1": {"Vzz_1e21_V_per_m2": -20.5, "asymmetry": 0.46}, "Ag2": {"Vzz_1e21_V_per_m2": -18.7, "asymmetry": 0.41}, "As": {"Vzz_1e21_V_per_m2": -18.8, "asymmetry": 0.38, "Vzz_axis": "at 47° to its shortest bond (to S)", "isotope": "75As", "quadrupole_coupling_size_MHz": 141, "highest_NQR_line_MHz": 72.3}, "S1": {"Vzz_1e21_V_per_m2": 12.7, "asymmetry": 0.42, "isotope": "33S", "quadrupole_coupling_size_MHz": 21.3, "highest_NQR_line_MHz": 11.0}, "S2": {"Vzz_1e21_V_per_m2": -19.5, "asymmetry": 0.52, "isotope": "33S", "quadrupole_coupling_size_MHz": 32.7, "highest_NQR_line_MHz": 17.0}}}, "ground_state": {"method": "r²SCAN+rVV10", "program": "dft", "energy_above_hull_meV_per_atom": 82, "magnetic_order": "none"}, "notes_on_the_results": {"notes": ["By Löwdin's projections, As's p orbital along the axis of Vzz holds 1.12 electrons, and the two across it 0.82 each on average. These counts move charge from anions to cations, so they compare only between sites with like neighbours, and to about 0.03 electron. In our tests such counts followed large changes of a gradient, but not always those of about 10%.", "The remaining notes are on the crystal's structure and ground state.", "The crystal lies 82 meV per atom above another structure of this formula, a measured one (COD 9008166) in space group R-3."]}, "run_times": {"this_property": ["r²SCAN+rVV10 single point with electric field gradients (16 atoms, 120 k-points): 15 s on 16 vCPUs (Intel Xeon).", "r²SCAN+rVV10 single point (16 atoms, 120 k-points): 29 s on 16 vCPUs (Intel Xeon).", "Together these used 12 vCPU-minutes."]}}